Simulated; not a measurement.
{"formula": "Ta2Mn3Fe", "space_group": "R-3m", "property": "magnetic moments under pressure", "method": {"name": "r²SCAN, from cells of slightly less and more volume with the shape and atoms relaxed, at 0 K", "program": "dft", "known_error": "In our tests of r²SCAN on three strongly magnetic metals, the net moment's fall with pressure was within 12% of the measured one in two of them, but three times too small in YFe₂, and in 29 crystals whose d ln m/d ln V was 1 or more, another meta-GGA found no magnetic order in half, and typically differed by a factor of two in the rest."}, "notes": ["r²SCAN can give V, Cr or Mn moments that are too large, or that the real metal lacks, and may then make it far too soft. In one test, on ten metals in which a third or more of the atoms were of those elements and had at least 1 μB, three bulk moduli were 24 to 43% below the measured ones, and the rest within 18%.", "The values leave out spin–orbit coupling.", "The remaining notes are on the crystal's structure and ground state.", "r²SCAN puts the magnetic metals Cr, Fe and Co too low in energy beside many of their compounds, so one that has been made can seem unstable, most of all where that element is among its competing phases.", "r²SCAN can give a metal moments that are too large, or that the real one lacks, and can choose the wrong order."], "caution": "The crystal's structure or ground state is in some doubt; see the notes after the results.", "structure": {"cell": {"a": 4.875, "c": 11.889}, "sites": [["Ta", "6c", 0, 0, 0.3749], ["Mn", "9d", 0.5, 0, 0.5], ["Fe", "3a", 0, 0, 0]], "relaxed_in": "r²SCAN", "starting_structure": "a calculated one from the Alexandria database"}, "values": {"log_moment_slope_with_log_volume": 2.21, "hydrostatic_bulk_modulus_GPa": 172}, "ground_state": {"method": "r²SCAN", "program": "dft", "energy_above_hull_meV_per_atom": 41, "magnetic_order": "antiferromagnetic", "kind_of_order_is_decided_in_this_method": false}, "notes_on_the_results": {"notes": ["With 2% less and more volume (steps of 0.02 in ln V), and the shape and atoms relaxed, in the same magnetic order, the pressure changes by +3.61 and −3.27 GPa, which is a bulk modulus of 172 GPa. Each 1% of volume changes a by 0.36% and c by 0.29%.", "The integral of the spin density's size, which is 1.68 μB per atom, changes by −4.48% when squeezed and by +4.36% when stretched, so d ln m/d ln V is 2.21.", "The remaining notes are on the crystal's structure and ground state.", "Another structure of this formula, one built by analogy with a form of Nb₂Mn₃Fe, in space group P6_3/mmc, lies 17 meV per atom below the crystal.", "The magnetic order is undecided, since the lowest states are too close to rank with confidence.", "In its magnetic order, a distortion strains the crystal by up to 1.3% and shifts atoms by up to 0.05 Å, which is averaged out in the structure that is given."]}, "run_times": {"this_property": ["r²SCAN relaxation in a fixed cell, 7 runs (12 atoms, 500 k-points, spin-polarised): from 66 s to 1.9 min (both of those: 2 steps) on 16 vCPUs (Intel Xeon), summing to 10 min."]}}